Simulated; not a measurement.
{"formula": "SrCaSi", "space_group": "P4/nmm", "property": "spin–orbit splittings at the band edges", "method": {"name": "r²SCAN with spin–orbit coupling", "program": "dft", "known_error": "In our tests on 11 semiconductors with no atom heavier than tellurium, r²SCAN's split-off energies were typically 5% under the measured ones (in Carrier and Wei, arXiv:cond-mat/0403409), while its gaps are usually too narrow, and its spin splittings have had only one test against measurement (Sakano et al., arXiv:1205.3005)."}, "notes": ["The bands, and so the gap, were made self-consistent with spin–orbit coupling, with no atom moved.", "The crystal has an inversion, which with time reversal keeps every level twofold, so no band's spins are split.", "Coordinates of k are in the reciprocal axes of the conventional cell."], "structure": {"origin_choice": 2, "cell": {"a": 5.224, "c": 7.392}, "sites": [["Sr", "2a", 0.75, 0.25, 0], ["Ca", "2b", 0.75, 0.25, 0.5], ["Si", "2c", 0.25, 0.25, 0.2639]], "relaxed_in": "r²SCAN", "starting_structure": "a calculated one from the Alexandria database"}, "values": {"r²SCAN_gap_without_the_coupling_eV": 0.61, "r²SCAN_gap_with_the_coupling_eV": 0.61, "valence_top_at": "near k = (0.42, 0.42, 0)", "conduction_bottom_at": "Γ", "valence_spin_splitting_meV": 0, "valence_spin_splitting_coefficient_α_eV_Å": 0, "conduction_spin_splitting_meV": 0, "conduction_spin_splitting_coefficient_α_eV_Å": 0}, "ground_state": {"method": "r²SCAN", "program": "dft", "energy_above_hull_meV_per_atom": 60, "magnetic_order": "none"}, "notes_on_the_results": {"notes": ["Without the coupling, neither edge is a threefold level that lies clear of the other bands, so no split-off energy is given.", "The remaining notes are on the crystal's structure and ground state.", "The crystal lies 60 meV per atom above another structure of this formula, a measured one (COD 1528697) in space group Pnma.", "At its size, the gap in r²SCAN is typically 20 to 40% too narrow, by our tests, and can be under half the real one."]}, "run_times": {"this_property": ["r²SCAN+SOC single point with band energies (6 atoms, 72 k-points, with a search for the band edges over many further k-points): 8 s on 16 vCPUs (AMD EPYC)."]}}